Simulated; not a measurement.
{"formula": "HoCoO3", "space_group": "Pnma", "property": "a calculation that gave no result", "of": "the gap in a hybrid that is tuned to an exact condition in this crystal", "method": {"name": "an optimally tuned hybrid, starting from the crystal as relaxed in r²SCAN+U (U = 2.3 eV on Co)", "program": "Our DFT code; Quantum ESPRESSO 7.5 and the patched development version 8.0dev_s227 for the tuning; Wannier90 4.0.3", "in_general": "It is a PBE-based variant of Wing et al.'s hybrid (arXiv:2012.03278). Exact exchange has a share 1/ε∞ at long range. At short range it is tuned until removing an electron from a valence Wannier function costs its level's depth. Elements beyond Ni bring spin–orbit coupling. On 16 simple solids' measured cells, ours missed measured gaps by 0.13 eV on average, 0.4 at worst, allowing for omitted zero-point motion. Quantum ESPRESSO gives the energies, Wannier90 the function, pydefect the images' term and our DFT code the bands. Our own scripts find the share and the function's level and spread, and take spin–orbit coupling and off-mesh edges from a simpler hybrid.", "caveats": ["Our PAW files hold the 4f electrons of Ho in the core, as those of a trivalent ion, so its 4f moments and levels are left out unless a method treats that shell by name."]}, "notes": ["Its times may leave out other runs that it had begun."], "structure": {"cell": {"a": 5.403, "b": 7.334, "c": 5.105}, "sites": [["Ho", "4c", 0.0714, 0.25, 0.4805], ["Co", "4a", 0, 0, 0], ["O", "4c", 0.4725, 0.25, 0.6], ["O", "8d", 0.1991, 0.5503, 0.6935]], "relaxed_in": "r²SCAN+U (U = 2.3 eV on Co)", "starting_structure": "a measured one from the Crystallography Open Database"}, "notes_on_the_results": {"notes": ["The electrons did not reach self-consistency in the tuning's supercell."]}, "run_times": {"this_calculation": ["Our DFT code, r²SCAN single point, 2 runs (20 atoms): 8 s (54 k-points) and 17 s (200 k-points) on 4 vCPUs (AMD EPYC).", "Our DFT code, r²SCAN single point with band energies (20 atoms, 54 k-points, bands at 80 k-points): 6 s on 16 vCPUs (AMD EPYC).", "Our DFT code, r²SCAN single point with band energies (20 atoms, 54 k-points, bands at 24 k-points): 10 s on 4 vCPUs (AMD EPYC).", "Our DFT code, r²SCAN DFPT permittivity and Born charges with their ground state (20 atoms, 120 k-points, 480-point k-mesh for the field's response in a reduced basis): 4.0 min on 16 vCPUs (AMD EPYC)."]}}